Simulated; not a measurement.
{"formula": "Y2ZrIn", "space_group": "P4/mmm", "property": "orbital make-up of the electronic states", "method": {"name": "r²SCAN, with Löwdin's projections of the states", "program": "our DFT code", "known_error": "In our tests on 61 crystals, our DFT code and VASP agreed within 0.05 eV on a centre and 1 point on a share nine times in ten, but another choice of orbitals often changes a share by 10 to 60% of itself, and typically moves a centre by 0.1 eV, or by 0.3 for an early metal's d and 0.7 for a metal's p."}, "notes": ["Our DFT code projects the states on free atoms' orbitals, made orthogonal by Löwdin's method, and our own script averages over energy, so counts and shares are approximate.", "A shell's centre is the mean energy of the middle 80% of its filled states, over all its element's atoms, and its marks are the means around their 10% and 90% points. Its count includes its share of the bonds, so a formally empty shell has one too.", "Energies are from the Fermi level, and states are counted down to −17 eV. A shell may have gaps between its marks, so its centre is a mean and needn't be a level. Weight in a distant band can pull a mark far out, and the centre too.", "Densities of states are of both spins, and are converged to about 5%, except beside narrow peaks and in dips. Those at the Fermi level are averaged over about 0.1 eV, so beside a steep edge they take in its tail.", "The rest of the states lies in shells that aren't named, such as most elements' outer s, or in no orbital, as between the atoms. Most metals' empty p shells aren't projected on, so their neighbours' counts and shares take in part of that weight.", "The d shell of Y is wide enough to take in part of the neighbours' states, so its weight in the filled states and at the Fermi level can be too high.", "These states are calculated without spin–orbit coupling, which would split In 5p.", "The remaining notes are on the crystal's structure and ground state.", "r²SCAN can give a metal moments that are too large, or that the real one lacks, and can choose the wrong order."], "structure": {"cell": {"a": 4.781, "c": 4.695}, "sites": [["Y", "2e", 0, 0.5, 0.5], ["Zr", "1a", 0, 0, 0], ["In", "1c", 0.5, 0.5, 0]], "relaxed_in": "r²SCAN", "starting_structure": "a calculated one from the Alexandria database"}, "values": {"filled_shells": {"Y 4d": {"electrons_per_atom": 2.1, "centre_eV": -1.42, "lower_mark_eV": -3.9, "upper_mark_eV": -0.3}, "Zr 4d": {"electrons_per_atom": 3.0, "centre_eV": -1.26, "lower_mark_eV": -2.9, "upper_mark_eV": -0.3}, "In 5s": {"electrons_per_atom": 1.1, "centre_eV": -5.85, "lower_mark_eV": -6.5, "upper_mark_eV": -4.3}, "In 5p": {"electrons_per_atom": 2.6, "centre_eV": -1.86, "lower_mark_eV": -3.3, "upper_mark_eV": -0.8}}, "states_at_the_fermi_level_per_eV_per_atom": 0.66, "mean_states_per_eV_per_atom_in_ranges_from_the_fermi_level": {"−1.5 to 0 eV": 1.07, "−0.3 to 0 eV": 0.82, "0 to 0.3 eV": 0.71, "0 to 1.5 eV": 1.09}, "shares_at_the_fermi_level_percent": {"Y 4d": 50, "Zr 4d": 35, "In 5p": 7, "the rest": 8}, "states_at_the_fermi_level_per_eV_per_atom_of_its_element": {"Y 4d": 0.66, "Zr 4d": 0.92, "In 5s": 0.009, "In 5p": 0.19}}, "ground_state": {"method": "r²SCAN", "program": "our DFT code", "energy_above_hull_meV_per_atom": 116, "magnetic_order": "antiferromagnetic"}, "notes_on_the_results": {"notes": ["Within 1.5 eV of the Fermi level the density of states, per eV and atom and averaged over about 0.1 eV, is highest (2.21) at −1.25 eV. It stays above half of that from −1.53 to −0.98 eV, which reaches beyond those 1.5 eV. Within 1.5 eV of the Fermi level it is lowest (0.51) at −0.75 eV."]}, "run_times": {"this_property": ["Our DFT code, r²SCAN single point with density of states (8 atoms, 256 k-points, 1,372-point k-mesh for the density of states, spin-polarised): 26 s on 16 vCPUs (Intel Xeon)."]}}